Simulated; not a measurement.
{"formula": "La6As2PS3", "space_group": "C2/m", "property": "electric field gradients and quadrupole couplings", "method": {"name": "r²SCAN+rVV10", "program": "dft", "known_error": "In our tests on 74 crystals, 83 quadrupole couplings of various elements lay typically 10% from the measured ones, and within 25% four times in five, though small ones can be far off."}, "notes": ["The gradients are for atoms at rest. Vzz is the tensor's principal value of largest size. A coupling is the size of eQVzz/h, for the isotope's tabulated quadrupole moment Q (Stone, IAEA, INDC(NDS)-0833, 2021). A site's number counts its element's sites in the structure's order."], "caution": "Some of these results are doubtful; see the notes after them.", "values": {"sites": {"La1": {"Vzz_1e21_V_per_m2": 0.86, "asymmetry": 0.37, "isotope": "139La", "quadrupole_coupling_size_MHz": 4.29, "highest_NQR_line_MHz": 0.906}, "La2": {"Vzz_1e21_V_per_m2": 0.86, "asymmetry": 0.14, "isotope": "139La", "quadrupole_coupling_size_MHz": 4.3, "highest_NQR_line_MHz": 0.919}, "La3": {"Vzz_1e21_V_per_m2": 0.86, "asymmetry": 0.07, "isotope": "139La", "quadrupole_coupling_size_MHz": 4.29, "highest_NQR_line_MHz": 0.919}, "As": {"Vzz_1e21_V_per_m2": 1.2, "asymmetry": 0.07, "Vzz_axis": "at 52° to its shortest bond (to La)", "isotope": "75As", "quadrupole_coupling_size_MHz": 9.05, "highest_NQR_line_MHz": 4.53}, "P": {"Vzz_1e21_V_per_m2": 0.5, "asymmetry": 0.04}, "S1": {"Vzz_1e21_V_per_m2": -0.85, "asymmetry": 0.21, "isotope": "33S", "quadrupole_coupling_size_MHz": 1.42, "highest_NQR_line_MHz": 0.716}, "S2": {"Vzz_1e21_V_per_m2": -0.76, "asymmetry": 0.35, "isotope": "33S", "quadrupole_coupling_size_MHz": 1.28, "highest_NQR_line_MHz": 0.652}}}, "structure": {"cell": {"a": 18.476, "b": 4.251, "c": 8.477, "beta": 102.81}, "sites": [["La", "4i", 0.1648, 0, 0.0804], ["La", "4i", 0.1659, 0, 0.5846], ["La", "4i", 0.4993, 0, 0.2451], ["As", "4i", 0.3335, 0, 0.6668], ["P", "2a", 0, 0, 0], ["S", "2c", 0, 0, 0.5], ["S", "4i", 0.3327, 0, 0.1665]], "relaxed_in": "r²SCAN+rVV10", "starting_structure": "a calculated one from the Alexandria database"}, "ground_state": {"method": "r²SCAN+rVV10", "program": "dft", "energy_above_hull_meV_per_atom": 4, "magnetic_order": "none"}, "notes_on_the_results": {"notes": ["At As, a coarser mesh of k-points changes the gradient by 8%.", "By Löwdin's projections, As's p orbital along the axis of Vzz holds 1.31 electrons, and the two across it 1.31 each on average. These counts move charge from anions to cations, so they compare only between sites with like neighbours, and to about 0.03 electron. In our tests an imbalance of under 0.2 electron followed the gradient poorly.", "At La1, La2, La3, P, S1 and S2, a coarser mesh of k-points may change the gradient by up to a quarter, or by 0.04 × 10²¹ V/m² where it is small."]}, "run_times": {"this_property": ["r²SCAN+rVV10 single point with electric field gradients, 2 runs (12 atoms): 16 s (288 k-points) and 27 s (648 k-points) on 16 vCPUs (AMD EPYC).", "r²SCAN+rVV10 single point (12 atoms, 288 k-points): 28 s on 16 vCPUs (AMD EPYC).", "Together these used 19 vCPU-minutes."]}}